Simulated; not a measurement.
{"formula": "Sc3Au4Ga2", "space_group": "C2/m", "property": "relaxed structure and formation energy", "method": {"name": "r²SCAN", "program": "our DFT code", "known_error": "On alloys and other crystals with few anions or none in our tests, it missed measured formation enthalpies by 0.05 eV per atom and volumes by 1.5% on average. Its competing phases and elements may have used any of our builds. Put on one zero, their energies agreed within 0.13 meV per atom in nine of ten, but about one magnetic run in fifty ended in another state."}, "notes": ["A learned potential took the relaxation's first steps, and DFT finished it. No distortion of lower symmetry was looked for, except any that an order of spins or orbitals brings, so the crystal may be unstable against one.", "The values with spin–orbit coupling rest on a further run, with no atom moved. All the others leave it out. In our tests on six compounds, our DFT code and VASP differed by 0.01 eV per atom on average in the coupling's effect on the formation energy.", "The hull is built from a list of measured and predicted phases of these elements, in the same method. Most of those were relaxed by a learned potential and then loosely by DFT, which in a few left the potential's cell as it was.", "In our tests the cohesive energies of 22 transition metals missed by 0.4 eV per atom on average, and a compound carries its elements' errors in proportion.", "The states at the Fermi level are averaged over about 0.1 eV.", "A label such as Sc1 counts that element's sites, in the structure's order.", "The formation energy is relative to hcp Sc (ferromagnetic in r²SCAN, unlike the real metal; the moments lower that metal by about 40 meV per Sc atom), fcc Au and α-Ga.", "Our list of phases has no other structure of this formula, so none was compared."], "values": {"formation_energy_eV_per_atom": -0.777, "energy_above_hull_meV_per_atom": 52, "cohesive_energy_eV_per_atom": 4.27, "band_gap_eV": 0.0, "states_at_fermi_level_per_eV_per_atom": 0.42, "unenhanced_sommerfeld_coefficient_mJ_per_K2_per_mol_of_atoms": 0.99, "density_g_per_cm3": 10.66, "volume_Å3_per_atom": 18.39, "magnetic_order": "none", "formation_energy_with_spin_orbit_eV_per_atom": -0.809, "band_gap_with_spin_orbit_eV": 0.0, "states_at_fermi_level_with_spin_orbit_per_eV_per_atom": 0.43, "dimensions_of_bonding": 3, "is_polar": false, "nearest_neighbours_Å": {"Au–Ga": 2.51, "Sc–Au": 2.92}, "neighbours": {"Sc1": "8 Au (4 at 2.98, 2 at 3.04 and 2 at 3.17 Å), 4 Ga at 3.13 Å and 2 Sc at 3.18 Å", "Sc2": "8 Au at 2.92 to 3.07 Å, 4 Ga (1 at 2.99, 2 at 3.04 and 1 at 3.05 Å) and 2 Sc at 3.16 and 3.18 Å", "Au1": "3 Ga (2 at 2.53 and 1 at 2.89 Å), 2 Au at 2.75 and 3.29 Å and 6 Sc (1 at 3.04, 2 at 3.05 and 3 at 3.07 Å)", "Au2": "1 Ga at 2.51 Å, 3 Au (2 at 2.72 and 1 at 3.29 Å) and 6 Sc at 2.92 to 3.17 Å", "Ga": "4 Au (1 at 2.51, 2 at 2.53 and 1 at 2.89 Å) and 6 Sc at 2.99 to 3.13 Å"}, "shortest_distances_of_other_pairs_Å": {"Ga–Ga": 3.8}, "lowest_mixture_of_other_formulas": [{"formula": "ScAuGa", "space_group": "Imm2", "share_of_atoms": 0.667, "formation_energy_eV_per_atom": -0.805, "structure_is_by_analogy": true}, {"formula": "ScAu2", "space_group": "I4/mmm", "share_of_atoms": 0.333, "formation_energy_eV_per_atom": -0.874, "structure_is_from": "the Materials Project"}], "energy_above_that_mixture_meV_per_atom": 52}, "structure": {"cell": {"a": 10.084, "b": 4.461, "c": 8.407, "beta": 118.93}, "sites": [["Sc", "2a", 0, 0, 0], ["Sc", "4i", 0.3409, 0, 0.3216], ["Au", "4i", 0.0698, 0, 0.3941], ["Au", "4i", 0.2838, 0, 0.9336], ["Ga", "4i", 0.3727, 0, 0.7013]], "relaxed_in": "r²SCAN", "before_relaxation": {"source": "a calculated one from the Alexandria database", "space_group": "C2/m", "cell": {"a": 10.159, "b": 4.515, "c": 8.486, "beta": 120.02}, "sites": [["Sc", "2a", 0, 0, 0], ["Sc", "4i", 0.3387, 0, 0.3247], ["Au", "4i", 0.0669, 0, 0.3919], ["Au", "4i", 0.2867, 0, 0.9374], ["Ga", "4i", 0.3788, 0, 0.7075]]}}, "notes_on_the_results": {"notes": ["No lower state came from starting with parallel spins."]}, "run_times": {"relaxation_and_ground_state": ["The learned potential PET-MAD, first guess at the structure, which DFT may not use (9 atoms): 13 s on 4 vCPUs (AMD EPYC).", "Our DFT code, r²SCAN single point, 2 runs (9 atoms): 15 s (240 k-points, light settings) and 23 s (60 k-points, spin-polarised) on 4 vCPUs (AMD EPYC).", "Our DFT code, r²SCAN single point, 3 runs (9 atoms): from 11 s (240 k-points, spin-polarised, light settings) to 13 s (576 k-points) on 16 vCPUs (AMD EPYC), summing to 35 s.", "Our DFT code, r²SCAN relaxation (9 atoms, 240 k-points, 6 steps): 17 s on 16 vCPUs (AMD EPYC).", "Our DFT code, r²SCAN single point with band energies (9 atoms, 288 k-points, bands at 377 k-points): 16 s on 16 vCPUs (AMD EPYC).", "Our DFT code, r²SCAN single point with density of states (9 atoms, 135 k-points, 1,080-point k-mesh for the density of states): 15 s on 16 vCPUs (AMD EPYC).", "Our DFT code, r²SCAN+SOC single point with density of states (9 atoms, 135 k-points, 1,080-point k-mesh for the density of states): 47 s on 16 vCPUs (AMD EPYC).", "Together these used 38 vCPU-minutes."]}}